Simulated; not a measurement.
{"material": "amorphous SiO₂/largely crystalline HfO₂ with an oxide layer of 75% Ho and 25% Ce", "family": "dipole layers between amorphous silica and largely crystalline hafnia", "design": {"dopant": "Ho", "codopant": "Ce", "share": 25}, "added_cations_1e14_per_cm2": {"Ce": 1.81, "Ho": 5.44}, "method": "Learned potentials made this structure. NEP89 quenched the two films, and PET-MAD relaxed them, and then, with every mass set to 25 u, melted the middle of the stack at 5000 K, held it at 3200 K for 4.5 ps, cooled it to 1400 K in 9 ps and then to 100 K, and relaxed it. r²SCAN in our DFT code at 500 eV (PAW, Γ point, dipole correction) then relaxed it for up to 12 steps, towards 0.12 eV/Å. Atoms tagged 0 stayed where the potentials put them, and those tagged 2 moved as one body. The undoped stacks' and crystalline oxides' values were calculated beforehand in our DFT code, with the same PAW files. A threshold shift is the vacuum step of a blank, which is the same stack with a layer of HfO₂, less this stack's. The learned potential is poor for open 4f shells, so it melted Y in place of Ho, and only the DFT relaxation tells the two apart. There Ho is trivalent, with its 4f electrons held in the core, so their levels are left out of the gap.", "check_against_measurements": "This method missed its check: for six elements, differences between mean shifts were 0.32 V off, where 0.25 was allowed and predicting no change gives 0.44. That supports a large change's direction, and not its size. The other quantities are unchecked. No measured shift was compared for Ce. No measured shift was compared for Ho.", "limits": "There is no silicon channel, gate metal or fixed charge, and the layer was put at the interface by hand. The potentials have no explicit long-range electrostatics. PET-MAD's energies favour large dipoles more than r²SCAN's do, so it probably exaggerates differences between layers. The slab's free faces can set its gap. The melt's height is fixed by an assumed volume for each oxide, which the added thickness mostly repeats.", "note": "This is one small glass. Its step scatters from glass to glass by 0.6 to 1.2 V, depending on the layer, so only the mean of many is a prediction. A state's shares are as our DFT code divides it among the atoms, and another division would give other shares.", "caution": "Some of these results are doubtful; see the notes after them.", "zero_of_the_shifts": "The blank only adds HfO₂ to HfO₂, which should shift nothing, yet its vacuum step lies 0.26 ± 0.05 V from that of the stack with no layer, for an unknown cause. So the zero of these shifts is unsure by about that much, and those from the blank were mostly more negative than the measured ones.", "threshold_shift_of_all_cells_V": {"mean": -0.411, "standard_error": 0.067, "cells": 126, "mean_from_the_stack_with_no_layer": -0.133}, "r2SCAN": {"vacuum_step_hafnia_less_silica_eV": -2.817, "slab_gap_eV": 0.462, "highest_filled_state_shares": {"Si": 0.04, "O": 0.94, "Hf": 0.0, "Ho": 0.01, "Ce": 0.01}, "lowest_empty_state_shares": {"Si": 0.0, "O": 0.04, "Hf": 0.0, "Ho": 0.0, "Ce": 0.95}, "threshold_shift_V": 1.399, "largest_force_left_eV_per_angstrom": 0.11, "dopants": {"Ce": {"effective_coordination_number": 4.5, "oxygen_bond_angstrom": 2.22, "share_of_its_oxygens_on_Si": 0.45, "share_of_its_oxygens_on_Hf": 0.64}, "Ho": {"effective_coordination_number": 4.95, "oxygen_bond_angstrom": 2.227, "share_of_its_oxygens_on_Si": 0.65, "share_of_its_oxygens_on_Hf": 0.46}}, "Si_O_Si_bridges": 37, "oxygens_on_one_Si": 22, "O_O_bonds": 0}, "structure_from_the_learned_potentials": {"cell_angstrom": [10.5, 10.5, 29.0], "elements": "Si O O Si Si Si Si O O Si Si O Si O O O O O O Si O O Si O O O O Si O Si O Si O O O O O O Si O O O Si O Si O Si Si O Si O Si Si O O Si O O O O O O O Si O Si O O O O O O O O O Hf Hf Hf O O O Hf O Hf O Hf O Hf Hf Hf O O O Hf O O Hf Hf O O Hf Hf O O O Hf O O Hf O O Hf O O O O O Hf Hf O O Hf O O Hf O O Hf Hf O O O O O O O O O O O Hf O O O O O O O O Ho Ho O Ho Ho Ho O Ho Ce O O O O O Ce O", "tags": "000110000011010101110110011001011111011101001111100011011110010010101010121212222212222122112112112121211122111211212122112212222111211211211122111111111111111111111", "positions_angstrom": [[0.76, 0.581, 5.786], [4.452, 4.374, 7.952], [8.65, 3.185, 6.675], [4.88, 3.35, 15.749], [9.658, 4.158, 10.473], [4.683, 7.5, 6.485], [5.706, 1.906, 5.878], [0.191, 9.733, 6.492], [2.17, 0.05, 5.133], [8.631, 1.666, 6.086], [7.389, 9.219, 14.039], [7.574, 7.682, 14.515], [9.533, 9.768, 7.635], [0.617, 8.422, 16.303], [4.379, 6.017, 5.872], [9.302, 2.744, 11.15], [1.183, 1.844, 6.711], [1.491, 10.091, 10.843], [5.912, 9.853, 14.257], [6.819, 2.748, 13.388], [5.341, 3.475, 5.613], [5.9, 10.48, 9.307], [4.525, 4.791, 9.549], [3.704, 10.429, 7.388], [3.813, 7.754, 7.841], [2.542, 7.396, 14.743], [0.768, 4.51, 10.677], [9.352, 4.511, 7.278], [2.787, 3.875, 5.975], [1.108, 8.178, 14.741], [4.206, 8.718, 5.495], [6.896, 5.161, 11.419], [10.287, 9.767, 9.055], [1.366, 9.539, 13.87], [6.005, 4.545, 10.187], [6.812, 1.516, 12.351], [7.197, 1.58, 5.335], [7.809, 9.497, 12.46], [1.95, 3.563, 10.076], [8.218, 2.499, 14.273], [8.646, 0.603, 7.328], [3.971, 6.258, 9.852], [1.56, 3.396, 6.922], [2.054, 3.38, 8.467], [3.521, 7.755, 9.448], [10.405, 7.243, 14.209], [1.988, 0.529, 13.654], [2.498, 0.819, 10.833], [1.891, 7.959, 9.418], [7.62, 7.162, 7.634], [9.89, 1.242, 5.092], [4.726, 0.668, 8.418], [8.294, 10.239, 16.641], [1.604, 2.134, 10.75], [8.622, 8.436, 7.631], [0.738, 8.874, 10.07], [7.266, 7.009, 9.174], [3.736, 1.012, 9.782], [2.77, 0.988, 15.001], [9.582, 4.357, 8.874], [0.354, 4.46, 6.643], [10.292, 8.056, 11.03], [4.675, 0.869, 5.158], [4.265, 4.461, 6.327], [5.515, 4.668, 16.482], [3.661, 10.243, 5.763], [3.484, 3.9, 10.451], [8.454, 5.859, 7.05], [4.193, 8.772, 10.495], [5.608, 1.663, 7.495], [6.844, 4.165, 12.671], [6.298, 7.531, 6.747], [2.283, 1.405, 19.979], [6.518, 1.498, 23.905], [7.485, 8.591, 19.732], [5.08, 1.497, 22.38], [5.895, 1.652, 18.45], [10.336, 4.992, 22.375], [6.192, 10.246, 22.093], [8.963, 4.991, 23.844], [3.667, 6.752, 21.9], [10.33, 1.497, 22.377], [9.985, 1.469, 20.177], [5.078, 8.498, 22.385], [3.665, 10.25, 21.897], [7.666, 10.246, 23.478], [8.925, 3.237, 21.892], [3.351, 6.71, 19.868], [7.668, 6.745, 23.478], [7.669, 3.242, 23.476], [9.488, 10.176, 17.853], [2.211, 4.986, 19.946], [3.707, 8.502, 23.857], [8.633, 3.276, 19.796], [7.551, 1.164, 16.88], [8.918, 6.747, 21.893], [3.412, 10.211, 19.73], [8.656, 10.204, 19.86], [1.266, 8.497, 23.905], [10.024, 5.004, 20.198], [2.416, 6.747, 23.482], [6.007, 4.954, 18.592], [6.201, 3.245, 22.084], [1.967, 3.233, 18.125], [9.932, 6.74, 18.176], [3.226, 3.182, 19.85], [0.952, 3.245, 22.084], [6.524, 4.993, 23.905], [8.608, 2.953, 16.363], [4.971, 10.288, 18.193], [7.26, 9.074, 17.012], [2.417, 3.245, 23.479], [4.549, 8.222, 16.566], [1.155, 5.062, 16.336], [0.945, 6.747, 22.092], [4.788, 8.428, 20.096], [0.943, 10.248, 22.091], [8.597, 6.741, 19.72], [2.413, 10.248, 23.481], [8.959, 8.497, 23.848], [4.806, 5.109, 20.329], [5.839, 8.247, 18.23], [3.708, 1.497, 23.854], [3.674, 3.243, 21.896], [0.815, 4.963, 18.356], [6.193, 6.748, 22.094], [1.272, 4.994, 23.905], [10.33, 8.498, 22.377], [5.085, 4.994, 22.381], [8.574, 10.04, 15.021], [9.793, 3.455, 18.172], [2.056, 6.772, 18.137], [8.915, 10.248, 21.891], [7.502, 4.984, 20.045], [4.806, 1.397, 20.232], [6.519, 8.496, 23.908], [2.25, 8.473, 19.992], [10.072, 8.579, 20.105], [1.266, 1.5, 23.906], [4.752, 3.308, 18.617], [0.872, 8.44, 18.388], [2.006, 10.125, 18.105], [3.712, 4.996, 23.85], [8.959, 1.492, 23.85], [3.126, 0.641, 12.383], [4.617, 6.479, 18.281], [7.275, 3.33, 18.09], [10.354, 2.026, 16.207], [8.563, 5.264, 11.049], [4.498, 10.311, 15.833], [8.216, 7.655, 10.967], [7.192, 6.618, 18.123], [0.726, 1.45, 18.31], [1.47, 3.086, 15.238], [5.458, 10.281, 11.357], [8.682, 4.829, 15.784], [9.153, 1.233, 12.602], [3.418, 6.253, 16.239], [7.491, 1.359, 19.73], [5.584, 2.824, 14.4], [0.79, 1.613, 13.453], [3.436, 3.967, 15.333], [6.58, 6.64, 11.879], [9.036, 6.851, 15.807], [4.911, 1.928, 16.584]]}, "structure_after_r2SCAN": {"cell_angstrom": [10.5, 10.5, 29.0], "elements": "Si O O Si Si Si Si O O Si Si O Si O O O O O O Si O O Si O O O O Si O Si O Si O O O O O O Si O O O Si O Si O Si Si O Si O Si Si O O Si O O O O O O O Si O Si O O O O O O O O O Hf Hf Hf O O O Hf O Hf O Hf O Hf Hf Hf O O O Hf O O Hf Hf O O Hf Hf O O O Hf O O Hf O O Hf O O O O O Hf Hf O O Hf O O Hf O O Hf Hf O O O O O O O O O O O Hf O O O O O O O O Ho Ho O Ho Ho Ho O Ho Ce O O O O O Ce O", "tags": "000110000011010101110110011001011111011101001111100011011110010010101010121212222212222122112112112121211122111211212122112212222111211211211122111111111111111111111", "positions_angstrom": [[0.76, 0.581, 5.786], [4.452, 4.374, 7.952], [8.65, 3.185, 6.675], [4.622, 2.898, 15.185], [9.666, 4.058, 10.44], [4.683, 7.5, 6.485], [5.706, 1.906, 5.878], [0.191, 9.733, 6.492], [2.17, 0.05, 5.133], [8.631, 1.666, 6.086], [7.155, 8.908, 13.66], [7.239, 7.37, 14.143], [9.533, 9.768, 7.635], [0.288, 7.906, 15.791], [4.379, 6.017, 5.872], [9.295, 2.603, 10.995], [1.183, 1.844, 6.711], [1.519, 10.069, 10.687], [5.691, 9.586, 13.81], [6.671, 2.456, 12.965], [5.341, 3.475, 5.613], [5.865, 10.304, 9.171], [4.501, 4.763, 9.53], [3.704, 10.429, 7.388], [3.813, 7.754, 7.841], [2.15, 6.845, 14.202], [0.756, 4.429, 10.714], [9.352, 4.511, 7.278], [2.787, 3.875, 5.975], [0.77, 7.729, 14.22], [4.206, 8.718, 5.495], [6.868, 5.035, 11.347], [10.232, 9.789, 9.072], [1.19, 9.122, 13.486], [5.996, 4.47, 10.1], [6.75, 1.348, 11.818], [7.197, 1.58, 5.335], [7.612, 9.263, 12.116], [1.964, 3.526, 10.075], [7.996, 2.046, 13.886], [8.646, 0.603, 7.328], [3.91, 6.214, 9.838], [1.56, 3.396, 6.922], [2.054, 3.38, 8.467], [3.413, 7.686, 9.401], [9.999, 6.92, 13.637], [1.739, 0.143, 13.398], [2.542, 0.768, 10.787], [1.773, 7.855, 9.315], [7.62, 7.162, 7.634], [9.89, 1.242, 5.092], [4.726, 0.668, 8.418], [8.029, 9.774, 16.213], [1.658, 2.09, 10.745], [8.622, 8.436, 7.631], [0.715, 8.853, 10.005], [7.278, 6.956, 9.168], [3.816, 1.017, 9.808], [2.378, 0.53, 14.848], [9.582, 4.357, 8.874], [0.354, 4.46, 6.643], [10.28, 8.134, 11.046], [4.675, 0.869, 5.158], [4.265, 4.461, 6.327], [5.257, 4.202, 15.942], [3.661, 10.243, 5.763], [3.488, 3.874, 10.468], [8.454, 5.859, 7.05], [3.996, 8.71, 10.476], [5.608, 1.663, 7.495], [6.806, 3.985, 12.56], [6.298, 7.531, 6.747], [1.924, 0.918, 19.444], [6.137, 0.994, 23.359], [7.113, 8.099, 19.227], [4.699, 0.993, 21.834], [5.566, 1.17, 17.926], [9.955, 4.489, 21.829], [5.812, 9.742, 21.547], [8.582, 4.488, 23.298], [3.286, 6.249, 21.354], [9.949, 0.993, 21.83], [9.628, 0.964, 19.653], [4.697, 7.995, 21.839], [3.284, 9.746, 21.351], [7.285, 9.742, 22.931], [8.544, 2.733, 21.346], [3.003, 6.215, 19.308], [7.287, 6.241, 22.932], [7.288, 2.738, 22.929], [9.226, 9.66, 17.391], [1.857, 4.474, 19.372], [3.326, 7.998, 23.311], [8.279, 2.78, 19.279], [7.268, 0.675, 16.47], [8.537, 6.243, 21.347], [3.049, 9.713, 19.188], [8.284, 9.704, 19.338], [0.885, 7.994, 23.358], [9.665, 4.527, 19.677], [2.035, 6.243, 22.936], [5.671, 4.469, 18.056], [5.82, 2.742, 21.538], [1.629, 2.71, 17.511], [9.595, 6.242, 17.657], [2.878, 2.679, 19.285], [0.571, 2.741, 21.538], [6.143, 4.489, 23.359], [8.311, 2.461, 15.91], [4.634, 9.811, 17.632], [6.99, 8.608, 16.56], [2.036, 2.741, 22.933], [4.257, 7.758, 15.985], [0.846, 4.602, 15.822], [0.564, 6.243, 21.545], [4.422, 7.932, 19.532], [0.562, 9.744, 21.545], [8.247, 6.249, 19.191], [2.032, 9.744, 22.935], [8.578, 7.993, 23.302], [4.438, 4.617, 19.775], [5.502, 7.763, 17.685], [3.328, 0.994, 23.308], [3.293, 2.74, 21.35], [0.466, 4.479, 17.819], [5.812, 6.244, 21.548], [0.891, 4.49, 23.359], [9.949, 7.994, 21.831], [4.704, 4.49, 21.835], [8.358, 9.637, 14.618], [9.481, 2.958, 17.703], [1.727, 6.294, 17.599], [8.534, 9.744, 21.345], [7.145, 4.494, 19.523], [4.433, 0.903, 19.683], [6.138, 7.992, 23.362], [1.888, 7.969, 19.485], [9.699, 8.062, 19.594], [0.885, 0.996, 23.36], [4.406, 2.818, 18.062], [0.524, 7.941, 17.877], [1.662, 9.619, 17.608], [3.331, 4.492, 23.304], [8.578, 0.988, 23.304], [3.04, 0.449, 12.354], [4.276, 5.991, 17.712], [6.939, 2.843, 17.597], [10.021, 1.5, 15.79], [8.56, 5.125, 11.067], [4.204, 9.884, 15.342], [8.29, 7.428, 10.923], [6.847, 6.14, 17.607], [0.383, 0.928, 17.814], [1.213, 2.592, 14.966], [5.461, 10.043, 11.183], [8.417, 4.37, 15.43], [9.014, 0.912, 12.148], [3.11, 5.783, 15.665], [7.128, 0.861, 19.237], [5.313, 2.402, 13.818], [0.531, 1.199, 13.168], [3.161, 3.506, 14.824], [6.544, 6.506, 11.794], [8.704, 6.392, 15.3], [4.706, 1.474, 16.014]]}, "notes_on_the_results": {"known_limit": "Where our DFT code holds a lanthanide's 4f shell in the core, it uses pslibrary's PAW files with an added f projector. That projector was set by agreement with VASP, so a repeat in VASP isn't wholly independent. "}, "run_times": ["melt and quench of 2 cells with the learned potential PET-MAD, 64 runs (165 atoms): 2,097 to 5,542 s each on 4 vCPUs (AMD EPYC, Intel Xeon).", "r²SCAN relaxation in our DFT code, 128 runs (165 atoms): 341 to 6,477 s each on 16 vCPUs (AMD EPYC, Intel Xeon).", "HSE06 single point in our DFT code, 4 runs (165 atoms): 601 to 777 s each on 16 vCPUs (AMD EPYC)."]}